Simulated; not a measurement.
{"formula": "Ge2SiF8", "space_group": "C2/m", "property": "band gap under pressure", "method": {"name": "r²SCAN+rVV10, from cells of slightly less and more volume with the shape and atoms relaxed, at 0 K", "program": "dft", "known_error": "In our tests of r²SCAN on nine mostly stiff crystals without moments, the gap's dE/d ln V was on average 1.0 eV from the measured one and its dE/dP 7 meV per GPa, though a soft crystal's error per GPa can be many times that."}, "notes": ["Its molecules, chains or layers are only weakly bound to one another, so the modulus, and any slope per GPa, is rough.", "The remaining notes are on the crystal's structure and ground state.", "The gap of a halide in r²SCAN+rVV10 is typically 25 to 35% too narrow, by our tests."], "caution": "Some of these results are doubtful; see the notes after them.", "values": {"gap_slope_with_pressure_meV_per_GPa": -20.2, "gap_slope_with_log_volume_eV": 0.41, "least_direct_gap_slope_with_log_volume_eV": 0.2, "hydrostatic_bulk_modulus_GPa": 20.4}, "structure": {"cell": {"a": 9.039, "b": 6.758, "c": 6.202, "beta": 122.6}, "sites": [["Ge", "4i", 0.308, 0, 0.7526], ["Si", "2a", 0, 0, 0], ["F", "4i", 0.0684, 0, 0.7957], ["F", "4i", 0.4239, 0, 0.1121], ["F", "8j", 0.1511, 0.1767, 0.1808]], "relaxed_in": "r²SCAN+rVV10", "starting_structure": "a calculated one from the Alexandria database"}, "ground_state": {"method": "r²SCAN+rVV10", "program": "dft", "energy_above_hull_meV_per_atom": 38, "band_gap_eV": 5.31, "magnetic_order": "none"}, "notes_on_the_results": {"notes": ["With 2% less and more volume (steps of 0.02 in ln V), and the shape and atoms relaxed, the pressure changes by +0.45 and −0.37 GPa, which is a bulk modulus of 20.4 GPa. Each 1% of volume changes a by 0.32%, b by 0.06% and c by 0.78%, and the angles too.", "The r²SCAN+rVV10 gap changes by −8 meV when squeezed and by +8 meV when stretched, so dE/d ln V is 0.41 eV and dE/dP is −20.2 meV per GPa.", "The least direct gap changes by −4 meV when squeezed and by +4 meV when stretched, so its dE/d ln V is 0.20 eV and its dE/dP is −9.9 meV per GPa.", "Its elastic constants didn't settle whether the structure is mechanically stable, and these results are for it with its symmetry kept.", "A slope of under 1 eV in the volume is within the method's error, so even its sign is unsure."]}, "run_times": {"this_property": ["r²SCAN+rVV10 relaxation in a fixed cell, 9 runs (11 atoms, 240 k-points): from 6 s (1 step) to 20 s (6 steps) on 16 vCPUs (AMD EPYC), summing to 1.9 min.", "r²SCAN+rVV10 single point with band energies, 3 runs (11 atoms, 60 k-points, bands at 76 k-points): 6 to 7 s each on 16 vCPUs (AMD EPYC), summing to 19 s.", "Together these used 36 vCPU-minutes."]}}